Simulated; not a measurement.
{"formula": "AgHgF4", "space_group": "I4/mcm", "property": "lattice thermal conductivity", "of": {"temperature_K": 300}, "method": {"name": "the phonons' Boltzmann equation with three-phonon, four-phonon and isotope scattering but none by spins, and wave-like tunnelling between branches, on forces from r²SCAN", "program": "The DFT code, phono3py 4.13 and FourPhonon 1.3, with our own scripts for the force constants", "known_error": "In our test of r²SCAN near 300 K on 7 crystals with such strongly damped phonons, it was typically a factor of 1.4 from the measured value, and mostly too low. None of those was a metal or a magnet, or held hydrogen."}, "notes": ["The crystal is taken as perfectly ordered, and any mixing of its elements on one kind of site, as in a solid solution, would usually lower the conductivity, and greatly if their masses differ widely.", "The conductivity is a mean over directions, for the perfect lattice as it is at 0 K, whether or not that survives to this temperature.", "The force constants were fitted to the forces in 40 randomly displaced supercells, with Born charges found by perturbation theory with PBEsol+U, on the crystal as relaxed in that, with a U of 5 eV on Ag.", "The forces are those of the antiferromagnetic state that was calculated, at 0 K. Heat that the spins carry is left out, and so is their scattering of phonons. That scattering would lower the lattice's part, above all where the spins are disordered. In our test at 300 K, MnF₂, MnO and MnTe, and NiO and Fe₂O₃ with a U, came out at 0.7 to 1.4 times their measured conductivities, but Cr₂O₃ at 3.4 times.", "The strongest bonds set the cubic forces' share, which says little of a loosely held atom.", "The carriers' medians are weighted by the heat that each mode carries, and that of the free path needn't be the product of the other two. These medians follow whichever modes still carry the heat, so more scattering can raise them.", "Branches are counted from the lowest at each wavevector.", "The phonons' mesh has 810 wavevectors, and a listed mode's share of the heat is that of all its equivalent wavevectors together. The modes nearest Γ also stand for the longer waves that the mesh misses, so their shares, and those of the lowest frequencies, depend on the mesh. The four-phonon rates are sampled at random, so the lifetime and share of a mode that is scattered mostly that way can be far off.", "Tunnelling between branches is in the conductivity, and is left out of the shares of the heat and of the medians.", "The heat capacity and the diffusivity too are the vibrations' alone.", "Wavevectors q are in the reciprocal axes of the conventional cell.", "The values leave out spin–orbit coupling.", "The remaining notes are on the crystal's structure and ground state.", "r²SCAN can choose the wrong magnetic order, or give one to a crystal that really has none."], "caution": "Some of these results are doubtful; see the notes after them.", "values": {"conductivity_W_per_m_K": 2.1, "conductivity_by_axis_W_per_m_K": {"a": 2.0, "b": 2.0, "c": 2.2}, "isotopically_pure_conductivity_W_per_m_K": 2.1, "conductivity_in_100_nm_grains_W_per_m_K": 1.7, "conductivity_by_axis_within_one_100_nm_grain_W_per_m_K": {"a": 1.6, "b": 1.6, "c": 1.9}, "frequency_below_which_heat_is_carried_in_100_nm_grains_cm-1": {"50%": 49, "90%": 233}, "percent_of_heat_by_the_lowest_three_branches_in_100_nm_grains": 62, "lattice_thermal_diffusivity_mm2_per_s": 0.78, "isochoric_heat_capacity_MJ_per_m3_K": 2.67, "heat_carriers": {"median_free_path_nm": 15, "median_speed_km_per_s": 1.8, "median_lifetime_ps": 7.2, "percent_of_heat_capacity_that_carries_half_the_heat": 0.95}, "frequency_below_which_heat_is_carried_cm-1": {"50%": 39, "90%": 203}, "percent_of_heat_by_frequency_cm-1": {"0 to 50": 60, "50 to 100": 19, "100 to 150": 5, "150 to 200": 5, "200 to 250": 3, "250 to 300": 2, "over 300": 5}, "percent_of_heat_by_branch": {"1": 19, "2": 29, "3": 22, "4": 2, "5": 2, "6": 3, "7 to 36": 24}, "modes_that_carry_the_most_heat": [{"branch": 2, "at": "q = (1/9, 0, 1/5)", "equivalent_wavevectors": 8, "frequency_cm-1": 18, "speed_km_per_s": 1.9, "lifetime_ps": 52, "percent_of_heat": 4.4}, {"branch": 3, "at": "q = (1/9, 0, 0)", "equivalent_wavevectors": 4, "frequency_cm-1": 26, "speed_km_per_s": 3.8, "lifetime_ps": 21, "percent_of_heat": 4.4}, {"branch": 3, "at": "q = (1/9, 0, 1/5)", "equivalent_wavevectors": 8, "frequency_cm-1": 36, "speed_km_per_s": 3.8, "lifetime_ps": 11, "percent_of_heat": 3.5}, {"branch": 3, "at": "q = (0, 0, 1/5)", "equivalent_wavevectors": 2, "frequency_cm-1": 26, "speed_km_per_s": 4.3, "lifetime_ps": 28, "percent_of_heat": 3.1}, {"branch": 2, "at": "q = (1/9, 0, 0)", "equivalent_wavevectors": 4, "frequency_cm-1": 12, "speed_km_per_s": 1.8, "lifetime_ps": 59, "percent_of_heat": 2.7}, {"branch": 2, "at": "q = (1/9, 1/9, 1/5)", "equivalent_wavevectors": 8, "frequency_cm-1": 22, "speed_km_per_s": 1.9, "lifetime_ps": 30, "percent_of_heat": 2.2}, {"branch": 1, "at": "q = (1/9, 0, 0)", "equivalent_wavevectors": 4, "frequency_cm-1": 12, "speed_km_per_s": 1.7, "lifetime_ps": 50, "percent_of_heat": 2.1}, {"branch": 3, "at": "q = (1/9, 1/9, 1/5)", "equivalent_wavevectors": 8, "frequency_cm-1": 43, "speed_km_per_s": 3.6, "lifetime_ps": 7.2, "percent_of_heat": 2.0}], "heat_capacity_weighted_anharmonic_linewidth_percent_of_frequency": 7.0, "cubic_forces_at_classical_thermal_displacements_percent_of_harmonic": 25, "four_phonon_percent_of_heat_carrying_phonons_scattering": 16, "tunnelling_percent_of_conductivity": 20}, "structure": {"cell": {"a": 5.54, "c": 10.976}, "sites": [["Ag", "4d", 0, 0.5, 0], ["Hg", "4a", 0, 0, 0.25], ["F", "16l", 0.196, 0.696, 0.1307]], "relaxed_in": "r²SCAN", "starting_structure": "a calculated one, made by putting other elements into a structure from the Materials Project or the Crystallography Open Database and relaxing it with the learned potential PET-OMat"}, "ground_state": {"method": "r²SCAN", "program": "dft", "energy_above_hull_meV_per_atom": 0, "magnetic_order": "antiferromagnetic"}, "notes_on_the_results": {"notes": ["The conductivity would be 16% higher without four-phonon scattering, and unchanged in the relaxation-time approximation.", "Our own correction for the longest sound waves, which phono3py's mesh samples poorly, gives 10% of the conductivity.", "The grains' walls are taken to scatter every phonon. The conductivity in grains includes 0.43 W/(m K) of tunnelling, which was calculated again with the walls' scattering added to the modes' widths. The values by axis within one grain include tunnelling.", "Tunnelling isn't calculated again for the mean values without four-phonon scattering and with one isotope of each element, but is held at 0.42 W/(m K).", "By the fitted force constants, the lowest optical mode at Γ is 69 cm⁻¹, moving the atoms mostly along c, with 98% of its kinetic energy on Hg; and the lowest mode of the waves that double the cell, at the zone-boundary point q = (0, 0, 1), is 43 cm⁻¹, moving the atoms mostly perpendicular to c, with 70% of its kinetic energy on Hg and 30% on F. A mode can be low because its atoms are heavy, so these shares needn't show which atom is held most loosely.", "At 300 K its phonons are strongly damped. Heat then also shifts their frequencies, which is left out, and can change the value by a third or more.", "A separate calculation of its harmonic spectrum, by frozen waves, found no imaginary mode at its own wavevectors.", "The remaining notes are on the crystal's structure and ground state.", "Without a U, the gap in r²SCAN of a compound with moments on an open d shell can be several times too narrow."]}, "run_times": {"this_property": ["Drawing of randomly displaced supercells: 2 s on 4 vCPUs (AMD EPYC).", "r²SCAN single point, 44 runs (spin-polarised): from 21 s (96 atoms, 6 k-points) to 2.9 min (120 atoms, 2×2×2 k-mesh) on 16 vCPUs, summing to 40 min.", "PBEsol+U single point, 4 runs (24 atoms, spin-polarised): from 6 s (16 k-points, light settings) to 41 s (36 k-points) on 4 vCPUs, summing to 72 s.", "PBEsol+U search for the lowest filling of the orbitals, 2 runs (24 atoms, 8 k-points, spin-polarised, light settings): 5 to 17 s each on 4 vCPUs (Intel Xeon).", "PBEsol+U relaxation (24 atoms, 36 k-points, spin-polarised, 6 steps): 17 s on 4 vCPUs (AMD EPYC 9R45).", "PBEsol+U relaxation (24 atoms, 128 k-points, spin-polarised, 2 steps): 11 s on 16 vCPUs (AMD EPYC).", "PBEsol+U single point with band energies (24 atoms, 128 k-points, bands at 44 k-points, spin-polarised): 3 s on one H100 GPU.", "PBEsol+U single point with band energies, 2 runs (24 atoms, 128 k-points, spin-polarised): 18 s (bands at 10 k-points) and 66 s (bands at 27 k-points) on 4 vCPUs (Intel Xeon).", "PBEsol+U DFPT permittivity and Born charges with their ground state (24 atoms, 75 k-points, 144-point k-mesh for the field's response in a reduced basis, spin-polarised): 90 s on one H100 GPU.", "phono3py and FourPhonon, phonon Boltzmann transport with three-phonon scattering and randomly sampled four-phonon processes, after a fit of force constants to given forces (12 atoms, 810 three-phonon q-points): 4.1 min on 16 vCPUs (AMD EPYC).", "Together these used 12 vCPU-hours and 94 s of an H100."]}}